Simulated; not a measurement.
{"formula": "FeNi3", "space_group": "Pmmn", "property": "magnetic moments under pressure", "method": {"name": "r²SCAN, from cells of slightly less and more volume with the shape and atoms relaxed, at 0 K", "program": "dft", "known_error": "In our tests of r²SCAN on three strongly magnetic metals, the net moment's fall with pressure was within 12% of the measured one in two of them, but three times too small in YFe₂, and in 29 crystals whose d ln m/d ln V was 1 or more, another meta-GGA found no magnetic order in half, and typically differed by a factor of two in the rest."}, "notes": ["The remaining notes are on the crystal's structure and ground state.", "r²SCAN puts the magnetic metals Cr, Fe and Co too low in energy beside many of their compounds, so one that has been made can seem unstable, most of all where that element is among its competing phases.", "r²SCAN can give a metal moments that are too large, or that the real one lacks, and can choose the wrong order."], "structure": {"origin_choice": 2, "cell": {"a": 4.033, "b": 4.986, "c": 4.31}, "sites": [["Fe", "2a", 0.25, 0.25, 0.1676], ["Ni", "2b", 0.25, 0.75, 0.1732], ["Ni", "4e", 0.25, 0.0033, 0.668]], "relaxed_in": "r²SCAN", "starting_structure": "a calculated one from the Alexandria database"}, "values": {"log_moment_slope_with_log_volume": 0.59, "hydrostatic_bulk_modulus_GPa": 207}, "ground_state": {"method": "r²SCAN", "program": "dft", "energy_above_hull_meV_per_atom": 37, "magnetic_order": "ferromagnetic"}, "notes_on_the_results": {"notes": ["With 2% less and more volume (steps of 0.02 in ln V), and the shape and atoms relaxed, in the same magnetic order, the pressure changes by +4.33 and −3.96 GPa, which is a bulk modulus of 207 GPa. Each 1% of volume changes a by 0.33%, b by 0.35% and c by 0.32%.", "The integral of the spin density's size, which is 1.51 μB per atom, changes by −1.24% when squeezed and by +1.12% when stretched, so d ln m/d ln V is 0.59. The net moment changes by −0.058 and +0.049 μB per formula unit.", "The remaining notes are on the crystal's structure and ground state.", "The crystal lies 37 meV per atom above another structure of this formula, a measured one (COD 9013941) in space group Pm-3m."]}, "run_times": {"this_property": ["r²SCAN relaxation in a fixed cell, 6 runs (8 atoms, 1,008 k-points, spin-polarised): from 19 s (1 step) to 29 s (3 steps) on 16 vCPUs (AMD EPYC), summing to 2.3 min."]}}